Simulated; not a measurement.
{"formula": "LaAuGe3", "space_group": "I4mm", "property": "orbital make-up of the electronic states", "method": {"name": "r²SCAN, with Löwdin's projections of the states", "program": "our DFT code", "known_error": "In our tests on 61 crystals, our DFT code and VASP agreed within 0.05 eV on a centre and 1 point on a share nine times in ten, but another choice of orbitals often changes a share by 10 to 60% of itself, and typically moves a centre by 0.1 eV, or by 0.3 for an early metal's d and 0.7 for a metal's p."}, "notes": ["Our DFT code projects the states on free atoms' orbitals, made orthogonal by Löwdin's method, and our own script averages over energy, so counts and shares are approximate.", "A shell's centre is the mean energy of the middle 80% of its filled states, over all its element's atoms, and its marks are the means around their 10% and 90% points. Its count includes its share of the bonds, so a formally empty shell has one too.", "Energies are from the Fermi level, and states are counted down to −12 eV, or −17 for La 5d, Ge 4s and Ge 4p. A shell may have gaps between its marks, so its centre is a mean and needn't be a level. Weight in a distant band can pull a mark far out, and the centre too.", "Densities of states are of both spins, and are converged to about 5%, except beside narrow peaks and in dips. Those at the Fermi level are averaged over about 0.1 eV, so beside a steep edge they take in its tail.", "The rest of the states lies in shells that aren't named, such as most elements' outer s, or in no orbital, as between the atoms. Most metals' empty p shells aren't projected on, so their neighbours' counts and shares take in part of that weight.", "The d shell of La is wide enough to take in part of the neighbours' states, so its weight in the filled states and at the Fermi level can be too high.", "The f shell of La is empty in the free atom, so its count is mixed in from other states, and its weight in the filled states and at the Fermi level depends much on the projection.", "These states are calculated without spin–orbit coupling, which would split Au 5d."], "values": {"filled_shells": {"La 5d": {"electrons_per_atom": 2.0, "centre_eV": -3.3, "lower_mark_eV": -9.2, "upper_mark_eV": -0.6}, "La 4f": {"electrons_per_atom": 0.2, "centre_eV": -1.66, "lower_mark_eV": -5.8, "upper_mark_eV": -0.2}, "Au 5d": {"electrons_per_atom": 9.5, "centre_eV": -5.77, "lower_mark_eV": -7.0, "upper_mark_eV": -4.1}, "Ge 4s": {"electrons_per_atom": 1.5, "centre_eV": -8.73, "lower_mark_eV": -11.9, "upper_mark_eV": -2.8}, "Ge 4p": {"electrons_per_atom": 2.7, "centre_eV": -3.81, "lower_mark_eV": -8.6, "upper_mark_eV": -1.0}}, "states_at_the_fermi_level_per_eV_per_atom": 0.41, "mean_states_per_eV_per_atom_in_ranges_from_the_fermi_level": {"−1.5 to 0 eV": 0.33, "−0.3 to 0 eV": 0.36, "0 to 0.3 eV": 0.37, "0 to 1.5 eV": 0.89}, "shares_at_the_fermi_level_percent": {"Ge 4p": 46, "La 5d": 19, "Ge 4s": 13, "Au 5d": 8, "La 4f": 7, "the rest": 7}, "states_at_the_fermi_level_per_eV_per_atom_of_its_element": {"La 5d": 0.38, "La 4f": 0.15, "Au 5d": 0.17, "Ge 4s": 0.086, "Ge 4p": 0.31}}, "structure": {"cell": {"a": 4.722, "c": 9.553}, "sites": [["La", "2a", 0, 0, 0], ["Au", "2a", 0, 0, 0.3675], ["Ge", "2a", 0, 0, 0.632], ["Ge", "4b", 0, 0.5, 0.2487]], "relaxed_in": "r²SCAN", "starting_structure": "a calculated one from the Alexandria database"}, "ground_state": {"method": "r²SCAN", "program": "our DFT code", "energy_above_hull_meV_per_atom": 102, "magnetic_order": "none"}, "notes_on_the_results": {"notes": ["Within 1.5 eV of the Fermi level the density of states, per eV and atom and averaged over about 0.1 eV, is highest (4.58) at the upper end of that range. Within 1.5 eV of the Fermi level it is lowest (0.26) at −0.45 eV."]}, "run_times": {"this_property": ["Our DFT code, r²SCAN single point with density of states (5 atoms, 9×9×9 k-mesh, 16×16×16 k-mesh for the density of states): 59 s on 4 vCPUs (AMD EPYC)."]}}